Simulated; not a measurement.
{"formula": "SnS2", "space_group": "P-3m1", "property": "point defect", "of": {"defect": "Nb on Sn's site"}, "method": {"name": "DD-RSH-CAM supercell at one k-point, with the atoms held where r²SCAN+rVV10 left them after a search in PBEsol, and corrected for its size", "program": "VASP 6.6.1, with our DFT code for the band gap and the permittivities, and pydefect 0.10.1 for the correction", "known_error": "Seventeen donors' levels were 0.19 eV from measured ones on average, but the six deeper than 0.1 eV were 0.4 off and the worst 1.7."}, "notes": ["Charges from +1 to −3 were calculated, in a supercell of 54 atoms whose images lie 11.0 Å apart. There, at one mean-value k-point, away from Γ, VASP relaxed 16 defect structures with PBEsol, and then, with r²SCAN+rVV10, the best at each charge that the defect held. A relaxation stops, often at its first step in the second functional, once it is predicted to gain under 4 meV more in the first or 8 meV in the second, and that gain is counted. One that runs out of steps may have up to 50 meV left. The size correction (after Kumagai and Oba) uses a static permittivity of 5.6 to 17.0 by axis.", "VASP then ran DD-RSH-CAM on four of the defect's structures and on the perfect cell, with the atoms held. Those are the states that were stable in r²SCAN or might become so, and the hybrid hasn't tested any other charge. The valence-band top is the perfect cell's highest level, moved by r²SCAN's step from its k-point to the true top, and the gap of 2.7 eV is DD-RSH-CAM's by our DFT code. These values leave out spin–orbit coupling, which hardly changes the ground state's gap. DD-RSH-CAM's share of exact exchange falls from 100% at short range to 15% at long range, which is the inverse of the crystal's electronic permittivity, and is half way between at 0.4 Å.", "Where Nb has a partly filled d or f shell, its levels are less sure, since its structures and spins are r²SCAN's, and a hybrid too can misplace such a shell.", "Only the nearest neighbours are listed, so longer bonds may be left out.", "The remaining notes are on the crystal's structure and ground state.", "The gap in r²SCAN+rVV10 is typically 20 to 30% too narrow, by our tests."], "structure": {"cell": {"a": 3.661, "c": 5.965}, "sites": [["Sn", "1a", 0, 0, 0], ["S", "2d", "1/3", "2/3", 0.2455]], "relaxed_in": "r²SCAN+rVV10", "starting_structure": "a measured one from the Crystallography Open Database"}, "values": {"host_band_gap_eV": 2.69, "stable_charges": [1, 0, -1], "transition_levels": [{"charges": "+1/0", "above_valence_band_eV": 1.24, "below_conduction_band_eV": 1.46}, {"charges": "0/-1", "above_valence_band_eV": 2.41, "below_conduction_band_eV": 0.28}]}, "ground_state": {"method": "r²SCAN+rVV10", "program": "our DFT code", "energy_above_hull_meV_per_atom": 0, "magnetic_order": "none"}, "notes_on_the_results": {"notes": ["As the Fermi level rises through the gap, the defect's charge goes from +1 to 0, then −1. (+1/0) lies 1.24 eV above the valence-band top and 1.46 eV below the conduction-band bottom. (0/−1) lies 2.41 eV above the valence-band top and 0.28 eV below the conduction-band bottom.", "Counting from the valence-band top, the study from r²SCAN+rVV10's energies, in HSE06's gap of 2.3 eV, has (+1/0) at 1.23 eV; (0/−1) at 2.08 eV. That puts (+1/0) 1.09 eV and (0/−1) 0.24 eV below HSE06's conduction-band bottom.", "At a charge of +1, it has 6 S at 2.35 to 2.72 Å, where Sn had 6 S at 2.57 Å, and lies 0.5 Å off the site. At a charge of 0, with one unpaired electron and 68% of the atoms' spin on one Nb, it has 6 S at 2.39 to 2.66 Å, where Sn had 6 S at 2.57 Å, and lies 0.3 Å off the site. At a charge of −1, it has 6 S at 2.40 to 2.65 Å, where Sn had 6 S at 2.57 Å, and lies 0.3 Å off the site."]}, "run_times": {"this_property": ["Our DFT code, r²SCAN DFPT permittivity and Born charges with their ground state (3 atoms, 243 k-points, further k-points of its own for the field's response): 18 s on 4 vCPUs (AMD EPYC).", "Our DFT code, RPA@r²SCAN dielectric matrix at one q-point with its ground state (3 atoms, 9 k-points, 621 empty bands, 150 eV screening cutoff): 5 s on 4 vCPUs (AMD EPYC).", "Our DFT code, DD-RSH-CAM single point (3 atoms, 196 k-points): 13 s on 16 vCPUs (AMD EPYC).", "Our DFT code, DD-RSH-CAM's screened stand-in single point with band energies (3 atoms, 196 k-points, bands at 3 k-points): 21 s on 16 vCPUs (AMD EPYC).", "Our DFT code, r²SCAN single point, 2 runs (3 atoms): 3 s (196 k-points) and 4 s (700 k-points) on 4 vCPUs.", "Our DFT code, r²SCAN single point with band energies, 4 runs (3 atoms): from 3 s (196 k-points, bands at 32 k-points) to 7 s (288 k-points, bands at 4 k-points) on 4 vCPUs, summing to 18 s.", "Our DFT code, HSE06 single point with band energies (3 atoms, 196 k-points, bands at 3 k-points): 13 s on 16 vCPUs (AMD EPYC).", "Our DFT code, r²SCAN DFPT Γ-point phonons, permittivity and Born charges with their ground state (3 atoms, 243 k-points, further k-points of its own for the field's response): 20 s on 4 vCPUs (AMD EPYC).", "pydefect, finite-size charge corrections, 20 runs: 2 to 3 s each on 4 vCPUs, summing to 48 s.", "Its runs, timed or not, include those on the perfect crystal, and the semilocal search for the defect's structures."]}}